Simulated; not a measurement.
{"formula": "La3Y2Bi3", "space_group": "P6_3/mcm", "property": "relaxed structure and formation energy", "method": {"name": "r²SCAN+rVV10", "program": "dft", "known_error": "On compounds with a large volume per atom in our tests, it missed measured formation enthalpies by 0.06 eV per atom and volumes by 1.7% on average. Its competing phases and elements may have used any of our builds. Put on one zero, their energies agreed within 0.13 meV per atom in nine of ten, but about one magnetic run in fifty ended in another state."}, "notes": ["A learned potential took the relaxation's first steps, and DFT finished it. No distortion of lower symmetry was looked for, except any that an order of spins or orbitals brings, so the crystal may be unstable against one.", "The values with spin–orbit coupling rest on a further run, with no atom moved and the spins started along c. All the others leave it out. In our tests on four compounds of Pb, formation energies lay 0.12 eV per atom below measured enthalpies on average without the coupling, and 0.03 below with it.", "The hull is built from a list of measured and predicted phases of these elements, in the same method. Most of those were relaxed by a learned potential and then loosely by DFT, which in a few left the potential's cell as it was.", "In our tests the cohesive energies of 22 transition metals missed by 0.4 eV per atom on average, and a compound carries its elements' errors in proportion.", "Without spin–orbit coupling, which lowers free atoms of Tl, Pb, Bi and Po, the cohesive energy is too high.", "The states at the Fermi level are averaged over about 0.1 eV.", "The formation energy is relative to double hcp La, hcp Y (ferromagnetic in r²SCAN+rVV10, unlike the real metal; the moments lower that metal by about 40 meV per Y atom) and rhombohedral Bi.", "Our list of phases has no other structure of this formula, so none was compared.", "r²SCAN+rVV10 can give a metal moments that are too large, or that the real one lacks, and can choose the wrong order."], "caution": "Some of these results are doubtful; see the notes after them.", "values": {"formation_energy_eV_per_atom": -0.942, "energy_above_hull_meV_per_atom": 36, "cohesive_energy_eV_per_atom": 4.57, "band_gap_eV": 0.0, "states_at_fermi_level_per_eV_per_atom": 0.71, "unenhanced_sommerfeld_coefficient_mJ_per_K2_per_mol_of_atoms": 1.67, "density_g_per_cm3": 7.9, "volume_Å3_per_atom": 32.09, "magnetic_order": "antiferromagnetic", "kind_of_order_is_decided_in_this_method": false, "net_moment_μB_per_formula_unit": 0.0, "formation_energy_with_spin_orbit_eV_per_atom": -0.918, "band_gap_with_spin_orbit_eV": 0.0, "states_at_fermi_level_with_spin_orbit_per_eV_per_atom": 0.71, "dimensions_of_bonding": 3, "is_polar": false, "nearest_neighbours_Å": {"La–Bi": 3.26, "Y–Y": 3.31}, "neighbours": {"La": "5 Bi (2 at 3.26, 1 at 3.38 and 2 at 3.58 Å), 4 Y at 3.98 Å and 6 La (4 at 4.06 and 2 at 4.09 Å)", "Y": "2 Y at 3.31 Å, 6 Bi at 3.35 Å and 6 La at 3.98 Å", "Bi": "5 La (2 at 3.26, 1 at 3.38 and 2 at 3.58 Å) and 4 Y at 3.35 Å"}, "shortest_distances_of_other_pairs_Å": {"Bi–Bi": 3.88}, "lowest_mixture_of_other_formulas": [{"formula": "LaBi", "space_group": "Fm-3m", "share_of_atoms": 0.75, "formation_energy_eV_per_atom": -1.305, "structure_is_from": "the Materials Project"}, {"formula": "Y", "share_of_atoms": 0.25}], "energy_above_that_mixture_meV_per_atom": 36}, "structure": {"cell": {"a": 9.464, "c": 6.618}, "sites": [["La", "6g", 0.2493, 0, 0.25], ["Y", "4d", "1/3", "2/3", 0], ["Bi", "6g", 0.6068, 0, 0.25]], "relaxed_in": "r²SCAN+rVV10", "before_relaxation": {"source": "a calculated one from the Alexandria database", "space_group": "P6_3/mcm", "cell": {"a": 9.5, "c": 6.645}, "sites": [["La", "6g", 0.2471, 0, 0.25], ["Y", "4d", "1/3", "2/3", 0], ["Bi", "6g", 0.606, 0, 0.25]]}}, "notes_on_the_results": {"notes": ["The relaxed crystal is itself among the listed phases, one from Alexandria.", "The magnetic order is undecided, since the lowest states are too close to rank with confidence."]}, "run_times": {"relaxation_and_ground_state": ["The learned potential PET-MAD, first guess at the structure, which DFT may not use (16 atoms): 24 s on 4 vCPUs (AMD EPYC).", "r²SCAN+rVV10 single point (16 atoms, 36 k-points, spin-polarised): 43 s on 4 vCPUs (AMD EPYC).", "r²SCAN+rVV10 single point, 17 runs: from 8 s (16 atoms, 150 k-points, light settings) to 2.4 min (32 atoms, 144 k-points, spin-polarised) on 16 vCPUs (AMD EPYC), summing to 15 min.", "r²SCAN+rVV10 relaxation, 2 runs (16 atoms, 96 k-points, spin-polarised): 48 s (5 steps) and 60 s (6 steps) on 16 vCPUs (AMD EPYC).", "r²SCAN+rVV10 single point, 2 runs (16 atoms, 150 k-points, spin-polarised, light settings): 64 to 93 s each on 16 vCPUs (AMD EPYC).", "r²SCAN+rVV10 single point with band energies (32 atoms, 144 k-points, bands at 78 k-points, spin-polarised): 4.1 min on 16 vCPUs (AMD EPYC).", "r²SCAN+rVV10 single point with density of states (32 atoms, 30 k-points, 240-point k-mesh for the density of states, spin-polarised): 1.9 min on 16 vCPUs (AMD EPYC).", "r²SCAN+rVV10+SOC single point with density of states (32 atoms, 30 k-points, 240-point k-mesh for the density of states): 9.4 min on 16 vCPUs (AMD EPYC).", "Together these used 9.5 vCPU-hours."]}}